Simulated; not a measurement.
{"formula": "K2U3O8(IO3)4", "space_group": "P-1", "property": "refractive index and optical absorption", "method": {"name": "r²SCAN with spin–orbit coupling, by independent particles, with the shift that would give HSE06's gap without the coupling, and without excitons, local fields or phonons", "program": "dft", "known_error": "In our tests it missed 15 measured gaps of compounds of Tl, Pb or Bi by 0.4 eV on average, mostly too low, and eight refractive indices were 4% too high."}, "notes": ["Each transition is smeared by 0.1 eV, which limits how well an onset is placed.", "The onsets share the error of HSE06's gap.", "The remaining notes are on the crystal's structure and ground state.", "Where empty 5f levels set the gap, that in r²SCAN can be far narrower than a hybrid functional's, and we haven't tested it against measurement.", "With spin–orbit coupling a gap in r²SCAN is usually too narrow, so it needn't be nearer the real one than the gap without."], "structure": {"cell": {"a": 7.058, "b": 7.879, "c": 9.078, "alpha": 92.89, "beta": 105.37, "gamma": 91.31}, "sites": [["K", "2i", 0.25, 0.603, 0.8376], ["U", "1a", 0, 0, 0], ["U", "2i", 0.4503, 0.0843, 0.8074], ["I", "2i", 0.123, 0.797, 0.3786], ["I", "2i", 0.2923, 0.3471, 0.4357], ["O", "2i", 0.0432, 0.2832, 0.4405], ["O", "2i", 0.0472, 0.2149, 0.0816], ["O", "2i", 0.0855, 0.5919, 0.2798], ["O", "2i", 0.1077, 0.1052, 0.7099], ["O", "2i", 0.2267, 0.9044, 0.2361], ["O", "2i", 0.3088, 0.9858, 0.9856], ["O", "2i", 0.347, 0.5283, 0.5719], ["O", "2i", 0.4269, 0.1878, 0.558], ["O", "2i", 0.4282, 0.8692, 0.7246], ["O", "2i", 0.4697, 0.302, 0.8857]], "relaxed_in": "r²SCAN", "starting_structure": "a measured one from the Crystallography Open Database"}, "values": {"refractive_index_at_long_wavelengths": 1.9, "electronic_permittivity": 3.62, "refractive_index_at_589_nm": 1.95, "refractive_index_at_589_nm_by_polarisation": {"nearly perpendicular to the ab plane": 1.85, "at 29° from b": 1.99, "at 30° from a": 2.01}, "birefringence_at_long_wavelengths": 0.139, "birefringence_at_589_nm": 0.152, "abbe_number": 26, "onset_of_direct_absorption_at_1_per_μm_eV": 3.7, "onset_above_band_gap_eV": 0.09, "onset_of_direct_absorption_at_10_per_μm_eV": 4.35, "direct_absorption_at_589_nm_per_μm": 0, "efficiency_of_an_ideal_solar_cell_0.5_μm_thick_by_direct_absorption_percent": 0.4}, "ground_state": {"method": "r²SCAN", "program": "dft", "energy_above_hull_meV_per_atom": 0, "magnetic_order": "none"}, "notes_on_the_results": {"notes": ["Every transition is moved up by 1.70 eV, which without the coupling would make the least direct gap 4.06 eV, as in HSE06. The coupling narrows r²SCAN's least direct gap by 0.36 eV, to 2.00 eV, which the shift makes 3.70 eV. It narrows r²SCAN's band gap by 0.44 eV, and the same change turns the 4.05 eV in HSE06 into 3.61 eV.", "Some polarisation reaches 1 per μm at 3.70 eV, and at 4.70 eV all of them do, a spread of 1.00 eV. The first polarisation lies along a and the last at 28° from b, 89° apart.", "Up to 11 eV, the mean ε₂, smoothed by 0.1 eV, has a peak of 3.6 at 7.2 eV.", "Without the coupling, by the same functional and shift, absorption would reach 1 per μm at 4.07 eV, which is 0.02 eV above its band gap of 4.05 eV; the spread between polarisations would be 0.82 eV; the index at 589 nm would be 1.95; the Abbe number would be 27.6; a film's efficiency would be 0.0%.", "Local fields, which are strong in a molecule or a molecular ion, would lower the index most along its bonds, and can halve the birefringence. With an empty 5f shell, the real absorption can begin far under HSE06's gap. UO₃'s begins about 1 eV under it (Wei et al., Chem. Sci. 16, 6744, 2025), and uranyl salts absorb from 2.5 eV (Skrodzki et al., Sci. Rep. 8, 11629, 2018), though our HSE06 gives UO₂F₂ a gap of 5.0 eV. r²SCAN misplaces the f levels of uranium, so the transitions from or to them are unreliable.", "A uranyl group also absorbs light from about 2.5 eV (Skrodzki et al., 2018, Sci. Rep. 8, 11629), by an excitation within the group, which a band gap leaves out."]}, "run_times": {"this_property": ["r²SCAN single point (29 atoms, 24 k-points): 20 s on 16 vCPUs (AMD EPYC).", "HSE06 single point with band energies (29 atoms, 24 k-points, bands at 5 k-points): 5.0 min on 32 vCPUs (AMD EPYC).", "r²SCAN+SOC single point with band energies (29 atoms, 24 k-points, with a search for the band edges over many further k-points): 51 min on 16 vCPUs (AMD EPYC).", "r²SCAN+SOC single point with independent-particle optics (29 atoms, 24 k-points, 192-point k-mesh for the optics, 268 empty bands): 55 min on 32 vCPUs (AMD EPYC).", "r²SCAN single point with independent-particle optics, 2 runs (29 atoms, 134 empty bands): 3.0 min (24 k-points, 192-point k-mesh for the optics) and 6.9 min (36 k-points, k·p interpolation between the k-points) on 16 vCPUs (AMD EPYC).", "Together these used 48 vCPU-hours."]}}